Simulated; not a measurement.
{"formula": "Ni2AuIn", "space_group": "I-4m2", "property": "plasma frequency and Fermi velocity", "method": {"name": "r²SCAN", "program": "The DFT code and BoltzTraP2 26.3.1", "known_error": "In our tests on 28 metals, its plasma frequencies missed the measured ones by 13% in the median and were mostly too high, most of all in the magnets Fe and FeSn, at 1.7 and 2.6 times the measured."}, "notes": ["BoltzTraP2 interpolated the bands from 301 irreducible k-points. The sums over the Fermi surface are at 300 K, without spin–orbit coupling. The plasma frequency is Drude's, unscreened. All electrons are taken to have one mean free path λ, which isn't calculated. Correlations that make electrons heavier are left out."], "caution": "The crystal's structure or ground state is in some doubt; see the notes after the results.", "structure": {"cell": {"a": 3.839, "c": 7.847}, "sites": [["Ni", "2a", 0, 0, 0], ["Ni", "2c", 0, 0.5, 0.25], ["Au", "2b", 0, 0, 0.5], ["In", "2d", 0, 0.5, 0.75]], "relaxed_in": "r²SCAN", "starting_structure": "a calculated one from the Alexandria database"}, "values": {"plasma_frequency_eV": 5.37, "rms_fermi_velocity_1e5_m_per_s": 5.67, "resistivity_times_mean_free_path_1e-16_ohm_m2": 9.95, "lowest_plasma_frequency_eV": 4.81, "highest_plasma_frequency_eV": 6.34, "resistivity_times_mean_free_path_along_best_axis_1e-16_ohm_m2": 6.95, "resistivity_times_mean_free_path_along_worst_axis_1e-16_ohm_m2": 12.7}, "ground_state": {"method": "r²SCAN", "program": "dft", "energy_above_hull_meV_per_atom": 108, "magnetic_order": "none"}, "notes_on_the_results": {"notes": ["The plasma frequency is 4.81 eV in the ab plane and 6.34 along c, with a root mean square of 5.37. On their own k-mesh, these sums have 0.50 states per eV and atom at the Fermi level.", "The resistivity times λ is 12.7 × 10⁻¹⁶ Ω m² in the ab plane and 6.95 along c, with a harmonic mean of 9.95.", "The remaining notes are on the crystal's structure and ground state.", "Another structure of this formula, one from the Materials Project in space group Fm-3m, lies 44 meV per atom below the crystal."]}, "run_times": {"this_property": ["r²SCAN single point with band energies, 3 runs (4 atoms, 800 k-points): from 10 s (bands at 114 k-points) to 32 s (bands at 320 k-points) on 4 vCPUs (Intel Xeon), summing to 73 s.", "BoltzTraP2, band interpolation and Boltzmann transport, 2 runs (4 atoms, 6 bands): 13 s (301 irreducible k-points) and 16 s (114 irreducible k-points) on 4 vCPUs (Intel Xeon).", "Together these used 6.8 vCPU-minutes."]}}